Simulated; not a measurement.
{"material": "amorphous Al₄₃B₃₁Si₁₈Ba₈ oxynitride with 34% N", "nominal_atomic_percent": {"Al": 18.5, "B": 13.33, "Ba": 3.44, "N": 19.38, "O": 37.61, "Si": 7.74}, "how_its_cells_were_made": "The learned potential PET-MAD-S 1.6 cooled 6 melts of about 98 atoms (starting temperature 3800 to 4400 K) at 100 to 120 K/ps, with its pressure corrected to DFT's, to 45% of their starting temperature, and then to 300 K in a few ps. VASP, in r²SCAN+rVV10 without spin, then relaxed each glass's atoms and volume at 0 K. Springs kept the hot anions from pairing. So fast a quench leaves more disorder than a real glass has, and the composition may really crystallise or unmix.", "cell": "Number 2 of 6. One cell's values scatter about the glass's.", "atoms_in_the_cell": {"Al": 18, "B": 13, "Ba": 4, "N": 19, "O": 36, "Si": 7}, "structure": {"method": "A learned potential's quench, last relaxed in r²SCAN+rVV10 by our DFT code.", "cubic_cell_side_angstrom": 10.427, "positions_angstrom": {"Al": [[6.64, 10.14, 6.65], [9.11, 9.22, 8.49], [2.72, 9.23, 7.14], [8.89, 6.63, 2.45], [7.95, 4.21, 3.46], [9.0, 0.91, 2.6], [7.33, 1.6, 4.72], [1.19, 5.5, 1.09], [8.99, 1.42, 9.81], [6.88, 9.06, 3.46], [5.26, 6.43, 3.04], [4.98, 3.28, 0.48], [9.87, 0.74, 5.24], [5.02, 3.32, 3.74], [4.28, 0.6, 4.8], [3.84, 8.64, 2.62], [0.36, 7.91, 0.4], [5.65, 0.74, 2.11]], "B": [[9.91, 3.21, 1.29], [2.05, 7.71, 4.66], [8.78, 1.28, 7.55], [6.89, 5.46, 1.28], [3.0, 5.81, 3.11], [4.84, 6.03, 7.28], [6.73, 7.66, 7.92], [0.33, 8.07, 6.27], [5.68, 7.74, 5.63], [1.23, 9.75, 3.42], [9.61, 6.2, 5.1], [3.73, 6.35, 5.21], [9.55, 8.57, 4.12]], "Ba": [[7.74, 4.57, 7.26], [1.36, 5.65, 7.94], [4.14, 2.35, 7.63], [1.29, 3.51, 4.31]], "N": [[1.77, 6.84, 10.34], [9.87, 7.64, 5.13], [0.65, 3.75, 0.62], [8.31, 0.76, 6.28], [2.49, 6.32, 4.46], [1.71, 8.11, 6.03], [9.86, 0.56, 8.34], [2.14, 8.7, 3.61], [4.85, 7.1, 4.72], [6.76, 3.32, 4.47], [7.98, 6.26, 0.96], [5.92, 4.87, 0.46], [5.7, 7.24, 6.99], [6.95, 6.83, 9.04], [5.0, 5.1, 8.3], [9.42, 1.85, 1.08], [10.2, 9.87, 3.87], [1.43, 2.75, 8.49], [7.26, 0.41, 3.08]], "O": [[3.33, 3.52, 10.32], [0.72, 1.49, 6.14], [3.8, 9.95, 6.02], [0.05, 6.81, 1.77], [5.18, 2.48, 2.09], [3.08, 9.14, 0.87], [2.19, 1.3, 0.25], [7.53, 8.77, 7.65], [5.83, 2.2, 9.76], [8.85, 5.73, 4.02], [9.35, 5.56, 9.01], [5.49, 0.0, 0.56], [9.25, 1.94, 4.08], [9.26, 8.06, 9.89], [10.03, 5.29, 5.98], [1.63, 0.37, 2.57], [8.32, 2.33, 8.31], [4.58, 7.11, 10.26], [5.75, 8.13, 2.51], [3.66, 6.84, 2.31], [9.25, 4.0, 2.26], [3.12, 8.29, 8.56], [4.48, 10.3, 3.17], [6.74, 5.4, 2.71], [5.74, 0.19, 8.15], [10.22, 8.32, 7.49], [3.76, 5.75, 6.43], [4.28, 4.89, 3.46], [3.82, 2.32, 4.63], [0.56, 9.61, 0.53], [2.09, 5.0, 2.46], [6.53, 8.8, 5.25], [8.5, 8.23, 3.21], [5.89, 0.9, 5.52], [7.78, 0.14, 9.78], [2.13, 0.22, 7.96]], "Si": [[0.97, 1.29, 7.79], [8.45, 6.59, 9.81], [5.54, 5.95, 9.63], [1.89, 10.37, 1.01], [1.84, 2.84, 10.14], [3.14, 7.8, 10.07], [6.19, 0.59, 9.66]]}}, "density": {"method": "The volume that VASP's r²SCAN+rVV10 gave after the learned potential's quench.", "known_error": "It was 4% from the measured density (root mean square) in 45 oxide glasses and dense films.", "g_per_cm3": 3.24}, "thermal_conductivity": {"method": "Calculated by the harmonic theory of Allen and Feldman, in r²SCAN+rVV10 without spin, by our plane-wave PAW DFT code. That relaxed the cell's atoms again at its volume, to 0.003 eV/Å, and found its force constants by perturbation theory, at 500 eV and Γ. They were interpolated to 4×4×4 wavevectors, with the long-ranged forces of the Born charges. A mode's diffusivity sums its couplings to the others by the heat flux, and we gave that sum's delta function a Gaussian's standard deviation of 1.7 meV, which is four spacings of the lower half of the modes. The modes have Bose–Einstein statistics, and the structure is frozen at every temperature. Anharmonicity, the long free paths of sound waves, any electrons' heat and a film's interfaces are left out.", "known_error": "It usually reads low, and it failed its check on films. For about 55 bulk oxide glasses at room temperature, it gave a median 0.8 of the measured value, and 0.65 to 1.1 for eight in ten. About a quarter of those were measured as diffusivities, which we multiplied by our own heat capacities. For 19 oxide and nitride films the median was 0.8 too, but that range was 0.5 to 1.6, and it predicted the changes between one laboratory's films no better than assuming none. In–Zn and In–Ga–Zn oxides read 0.45 to 0.75, and no oxide of Hf or Zr could be checked. Other temperatures are nearly unchecked, and the cold values can be much lower still, as Si₃N₄'s was at 100 K.", "at_300_k_w_per_m_k": 0.963, "along_x_y_and_z_at_300_k_w_per_m_k": [0.954, 0.857, 1.08], "by_temperature_w_per_m_k": {"100 K": 0.415, "150 K": 0.621, "200 K": 0.772, "250 K": 0.882, "300 K": 0.963, "400 K": 1.07, "500 K": 1.13, "600 K": 1.17}}, "dielectric_response": {"method": "Perturbation theory in r²SCAN+rVV10 by our DFT code, on a shifted 2×2×2 mesh, with the ions' part from the harmonic modes at Γ. One soft mode can dominate that part in a cell.", "known_error": "These weren't themselves checked against measurements. In 356 oxide cells both constants were a median 2% above those of a method in VASP, whose static constant erred by about 25% against measured oxides. That one was 1.6 to 1.8 times too high for five of nine films with much La or Zr, and only 0.4 to 0.6 of the four highest measured constants, those of Nb₂O₅, SrTa₂O₆, LaLuO₃ and a bismuth borate.", "electronic_dielectric_constant": 3.14, "static_dielectric_constant": 8.79, "mean_born_charges_e": {"Al": 2.76, "B": 1.97, "Ba": 2.68, "N": -2.1, "O": -1.89, "Si": 3.16}}, "run_times": ["r²SCAN+rVV10 relaxation, perturbation theory with a field and Allen–Feldman sums in our DFT code (97 atoms): 361 s on 16 vCPUs (AMD EPYC)."]}